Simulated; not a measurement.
{"material": "amorphous In₉₅Zn₅ oxide", "family": "amorphous oxide semiconductors", "design": {"base": "In", "second": "Zn", "second_percent": 5, "third": null, "third_percent": 0, "fourth": null, "fourth_percent": 0}, "nominal_atomic_percent": {"In": 38.38, "O": 59.6, "Zn": 2.02}, "method": "One cell of this glass, which learned potentials quenched from the melt and DFT then relaxed. One cell's values scatter about the glass's. Springs kept the hot anions from pairing. So fast a quench leaves more disorder than a real glass has, and the composition may really crystallise or unmix. VASP then calculated the cells in r²SCAN+rVV10 at one k-point, without spin. A cell counts as relaxed if no force is over 0.15 eV/Å. A learned potential proposes how the ions follow a strain or a field, and directions in which it slides are pinned. That can leave one cell's modulus a fifth too high. The moduli are Voigt's averages, an upper bound. Neighbours are counted within 1.32 times the cation's usual distance to its three nearest anions, and their means are over the cations. The mean bond length averages each kind of bond's median. The formation energy is from the elements' crystals and molecules, whose runs had their own cutoff and k-meshes, with no correction. The electrons' responses are plain r²SCAN's. ε∞ is from our DFT code, by perturbation theory on a 3×3×3 mesh, with the cells as VASP had relaxed them. The ions' part of κ is VASP's, with Born charges from a finite field at one k-point. The spectrum is VASP's, of independent electrons on a 3×3×3 mesh, with the empty bands raised by HSE06's shift. Tauc's line is fitted where α is 30,000 to 200,000 per cm, and no gap is given where it ends well below the cells' lowest transitions. The index is at 633 nm, from our DFT code's ε∞, with that spectrum's dispersion.", "check_against_measurements": {"summary": "Against measurements on dense films and bulk glasses of oxides and oxynitrides, this method's mean error, and its root-mean-square error in a change, were: density 1% low and 5% (45 cases); Young's modulus 18% low and 21% (29 cases); index 1% high and 3% (34 cases); dielectric constant κ 3% low and 37% (76 cases); Tauc gap 13% low and 23% (31 cases, and 1 with no value). Over amorphous materials of all sorts, they were 1% high and 2% for 50 bond lengths, and 1% high and 13% for 53 coordination numbers. No formation energy or thermal conductivity was compared. Those cases had ε∞ from VASP's finite field at one k-point, so the index and κ with our DFT code's ε∞ haven't been compared with measurements.", "properties": {"density": {"bar": "met", "least_change_taken_as_resolved": "12%"}, "Young's modulus": {"bar": "missed, with an error in a change of 21% (23% among films), against a bar of 11% and 64% for predicting no change", "least_change_taken_as_resolved": "26%"}, "refractive index": {"bar": "missed, with an error in a change of 4.1% among films, against a bar of 3.5% and 19% for predicting no change", "least_change_taken_as_resolved": "7%"}, "dielectric constant κ": {"bar": "missed, with an error in a change of 37% (45% among films), against a bar of 15% and 90% for predicting no change", "least_change_taken_as_resolved": "57%"}, "mean bond length": {"bar": "missed, with an error in a change of 2.7% among films, against a bar of 2% and 22% for predicting no change", "least_change_taken_as_resolved": "4%"}, "mean coordination number": {"bar": "missed, with an error in a change of 13% (15% among films), against a bar of 10% and 69% for predicting no change", "least_change_taken_as_resolved": "17%"}}}, "atoms_in_the_cell": {"In": 38, "O": 59, "Zn": 2}, "density_g_per_cm3": 6.983, "youngs_modulus_gpa": 112.481, "mean_coordination": 5.675, "mean_bond_length_angstrom": 2.173, "formation_energy_ev_per_atom": -1.763, "static_dielectric_constant": 17.533, "refractive_index": 2.253, "bulk_modulus_gpa": 124.726, "shear_modulus_gpa": 41.669, "electronic_dielectric_constant": 4.665, "hse06_gap_between_levels_at_gamma_ev": 1.937, "failures": [], "structure_from_the_learned_potential": {"cubic_cell_side_angstrom": 10.909, "positions_angstrom": {"In": [[1.719, 7.398, 0.771], [4.699, 7.352, 1.633], [8.27, 1.839, 10.297], [5.492, 9.92, 5.887], [9.952, 10.323, 2.165], [1.065, 6.747, 6.127], [8.255, 10.01, 8.364], [9.942, 6.183, 3.23], [4.081, 2.04, 5.096], [1.071, 3.295, 5.137], [4.207, 7.109, 5.298], [9.179, 4.353, 5.473], [9.615, 6.566, 8.138], [1.423, 5.278, 9.177], [9.589, 7.339, 0.246], [7.409, 7.757, 3.299], [2.453, 2.333, 9.999], [6.681, 7.281, 9.681], [4.462, 4.853, 10.266], [4.965, 2.426, 1.789], [0.671, 10.43, 10.034], [7.054, 6.973, 6.325], [10.217, 1.64, 7.757], [0.117, 3.713, 1.426], [4.899, 10.388, 2.96], [3.684, 10.3, 10.721], [10.233, 9.482, 5.193], [3.679, 7.869, 8.568], [7.566, 4.765, 0.655], [6.836, 10.121, 0.423], [1.622, 1.092, 2.795], [2.164, 10.858, 6.976], [8.642, 2.224, 2.665], [5.504, 1.284, 8.232], [7.849, 1.023, 5.453], [2.943, 4.929, 3.413], [6.953, 4.113, 8.215], [6.356, 4.601, 4.054]], "O": [[2.916, 6.566, 10.064], [2.335, 6.925, 4.327], [9.664, 4.016, 3.101], [3.087, 6.028, 1.714], [8.456, 2.562, 8.314], [8.327, 6.511, 1.771], [0.79, 10.125, 3.426], [1.955, 0.597, 0.424], [5.465, 3.027, 7.114], [4.599, 3.562, 3.609], [2.371, 9.543, 9.005], [5.109, 8.737, 10.044], [5.544, 5.781, 8.624], [9.474, 10.794, 6.677], [1.394, 9.215, 5.966], [3.638, 1.151, 3.048], [8.282, 0.526, 1.224], [8.391, 5.946, 9.904], [9.72, 0.261, 9.451], [2.918, 6.553, 7.092], [6.476, 3.437, 10.164], [3.969, 1.028, 9.486], [9.0, 0.384, 3.88], [8.209, 5.314, 7.085], [9.517, 8.419, 3.381], [7.063, 8.687, 5.117], [5.518, 5.537, 5.862], [3.133, 4.029, 8.754], [0.249, 5.235, 7.504], [4.137, 0.481, 6.67], [5.87, 0.659, 4.47], [7.663, 3.01, 4.818], [5.213, 0.4, 1.083], [10.09, 7.66, 6.314], [10.246, 2.639, 5.956], [0.043, 9.051, 0.664], [5.841, 6.094, 0.43], [6.922, 0.36, 9.579], [0.882, 3.66, 10.422], [0.168, 6.113, 1.453], [0.118, 5.322, 4.838], [1.209, 1.146, 8.429], [9.071, 3.287, 0.602], [3.205, 8.869, 1.377], [2.949, 4.073, 5.512], [3.669, 3.365, 0.563], [5.061, 8.2, 6.975], [1.977, 1.371, 5.234], [5.464, 6.578, 3.445], [8.035, 5.964, 4.473], [7.868, 7.981, 7.988], [6.859, 0.11, 7.046], [10.691, 1.51, 1.972], [8.118, 8.749, 10.471], [1.578, 3.369, 3.006], [6.819, 3.411, 2.184], [4.068, 9.142, 4.403], [0.152, 7.045, 9.659], [6.178, 8.926, 2.054]], "Zn": [[2.145, 8.956, 4.093], [4.076, 4.635, 7.099]]}}, "structure_relaxed_by_dft": {"cubic_cell_side_angstrom": 10.894, "positions_angstrom": {"In": [[1.77, 7.406, 0.837], [4.73, 7.335, 1.619], [8.259, 1.797, 10.269], [5.491, 9.873, 5.85], [10.042, 10.33, 2.134], [1.064, 6.864, 6.112], [8.218, 9.942, 8.341], [9.97, 6.205, 3.172], [4.152, 2.076, 5.165], [1.15, 3.615, 5.784], [4.204, 7.061, 5.286], [9.159, 4.289, 5.272], [9.597, 6.429, 8.052], [1.455, 5.292, 9.184], [9.598, 7.305, 0.171], [7.434, 7.778, 3.258], [2.406, 2.31, 9.986], [6.67, 7.243, 9.643], [4.48, 4.788, 10.263], [4.87, 2.399, 1.838], [0.653, 10.378, 9.958], [7.106, 6.956, 6.255], [10.156, 1.593, 7.695], [0.136, 3.675, 1.442], [4.744, 10.358, 2.926], [3.657, 10.313, 10.693], [10.16, 9.468, 5.166], [3.702, 7.864, 8.552], [7.576, 4.734, 0.644], [6.82, 10.096, 0.448], [1.453, 1.319, 3.347], [2.183, 10.839, 7.016], [8.608, 2.2, 2.638], [5.514, 1.265, 8.216], [7.793, 0.962, 5.399], [2.873, 4.914, 3.431], [6.969, 4.089, 8.164], [6.335, 4.611, 3.983]], "O": [[2.917, 6.588, 10.074], [2.318, 6.94, 4.314], [9.564, 4.072, 3.029], [3.113, 6.026, 1.742], [8.41, 2.516, 8.283], [8.328, 6.518, 1.711], [0.788, 10.174, 3.521], [1.91, 0.563, 0.299], [5.471, 2.976, 7.025], [4.569, 3.561, 3.615], [2.372, 9.517, 8.934], [5.102, 8.717, 10.048], [5.515, 5.733, 8.584], [9.427, 10.75, 6.657], [1.356, 9.211, 5.987], [3.515, 1.149, 3.142], [8.31, 0.493, 1.211], [8.372, 5.868, 9.833], [9.685, 0.218, 9.408], [2.895, 6.593, 7.092], [6.442, 3.423, 10.105], [3.955, 1.039, 9.435], [9.001, 0.308, 3.877], [8.243, 5.221, 6.981], [9.559, 8.395, 3.334], [7.138, 8.711, 5.093], [5.573, 5.526, 5.835], [3.134, 4.011, 8.738], [0.406, 5.082, 7.405], [4.149, 0.43, 6.656], [5.839, 0.628, 4.421], [7.635, 2.933, 4.707], [5.172, 0.413, 1.094], [10.032, 7.642, 6.321], [10.255, 2.641, 5.913], [0.087, 8.988, 0.638], [5.846, 6.065, 0.407], [6.898, 0.324, 9.58], [0.866, 3.684, 10.404], [0.191, 6.11, 1.38], [0.107, 5.388, 4.834], [1.172, 1.181, 8.382], [9.064, 3.243, 0.58], [3.25, 8.894, 1.426], [3.062, 4.214, 5.55], [3.62, 3.347, 0.572], [5.101, 8.154, 6.953], [1.981, 1.584, 5.463], [5.478, 6.589, 3.438], [8.02, 5.972, 4.411], [7.853, 7.909, 7.962], [6.842, 0.078, 7.03], [10.701, 1.534, 2.069], [8.096, 8.711, 10.438], [1.477, 3.457, 3.111], [6.765, 3.399, 2.135], [4.053, 9.093, 4.418], [0.113, 7.002, 9.492], [6.155, 8.935, 2.069]], "Zn": [[2.133, 8.957, 4.099], [4.17, 4.694, 7.153]]}}, "run_times": ["melt and quench on the learned potential PET-MAD-S 1.6, 3 runs (99 atoms): 10,284 to 15,269 s each on 4 vCPUs (AMD EPYC, Intel Xeon).", "r²SCAN response to a field in our DFT code, 4 runs (99 atoms): 29 to 33 s each on one H100."]}